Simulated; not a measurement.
{"formula": "La2TiO5", "space_group": "Pnma", "property": "point defect", "of": {"defect": "interstitial H"}, "method": {"name": "DD-RSH-CAM supercell at one k-point, with the atoms held where r²SCAN left them after a search in PBEsol, and corrected for its size", "program": "VASP 6.6.1, with our DFT code for the band gap and the permittivities, and pydefect 0.10.1 for the correction", "known_error": "Hydrogen's levels were 0.13 eV from measured ones on average in eight semiconductors, though in wide gaps it came out deep where a shallow state is also seen."}, "notes": ["Charges from +1 to −1 were calculated, in a supercell of 96 atoms whose images lie 11.0 Å apart. There, at one mean-value k-point, away from Γ, VASP relaxed eleven defect structures with PBEsol, and then, with r²SCAN, the best at each charge that the defect held. A relaxation stops, often at its first step in the second functional, once it is predicted to gain under 4 meV more in the first or 8 meV in the second, and that gain is counted. One that runs out of steps may have up to 50 meV left. The size correction (after Kumagai and Oba) uses a static permittivity of 15 to 72 by axis.", "VASP then ran DD-RSH-CAM on four of the defect's structures and on the perfect cell, with the atoms held. Those are the states that were stable in r²SCAN or might become so, and the hybrid hasn't tested any other charge. The valence-band top is the perfect cell's highest level, moved by r²SCAN's step from its k-point to the true top, and the gap of 6.8 eV is DD-RSH-CAM's by our DFT code. DD-RSH-CAM's share of exact exchange falls from 100% at short range to 24% at long range, which is the inverse of the crystal's electronic permittivity, and is half way between at 0.3 Å. Where a band edge is made of d levels whose shell isn't full, DD-RSH-CAM's gap can be far too wide: by 1 to 3 eV in the monoxides from MnO to NiO (Liu et al., 2020, J. Phys.: Condens. Matter 32, 015502). In our tests it is 0.7 eV too wide in TiO₂, whose shell is empty, and in LiCoO₂, whose cobalt has no moment, it is 6.5 eV where HSE06 gives 4.2.", "Only its likeliest places were calculated, so a lower one may have been missed. Only the nearest neighbours are listed, so longer bonds may be left out.", "The remaining notes are on the crystal's structure and ground state.", "In a wide-gap oxide of Ti, V, Nb, Ta, Mo or W, the gap in r²SCAN is typically 0 to 15% below the measured edge of absorption, by our tests."], "caution": "Some of these results are doubtful; see the notes after them.", "values": {"host_band_gap_eV": 6.77, "stable_charges": [1, -1], "transition_levels": [{"charges": "+1/-1", "above_valence_band_eV": 4.37, "below_conduction_band_eV": 2.4}]}, "structure": {"cell": {"a": 11.038, "b": 3.929, "c": 11.431}, "sites": [["La", "4c", 0.096, 0.25, 0.2157], ["La", "4c", 0.1364, 0.25, 0.5608], ["Ti", "4c", 0.1935, 0.25, 0.8722], ["O", "4c", 0.0385, 0.25, 0.8299], ["O", "4c", 0.2264, 0.25, 0.0337], ["O", "4c", 0.2618, 0.25, 0.3758], ["O", "4c", 0.2811, 0.25, 0.7298], ["O", "4c", 0.4915, 0.25, 0.102]], "relaxed_in": "r²SCAN", "starting_structure": "a measured one from the Crystallography Open Database"}, "ground_state": {"method": "r²SCAN", "program": "our DFT code", "energy_above_hull_meV_per_atom": 0, "magnetic_order": "none"}, "notes_on_the_results": {"notes": ["As the Fermi level rises through the gap, the defect's charge goes from +1 to −1. (+1/−1) lies 4.37 eV above the valence-band top and 2.40 eV below the conduction-band bottom. It takes more than one electron at once (negative U), and there the charge 0 lies 0.38 eV higher.", "Counting from the valence-band top, the study from r²SCAN's energies, in HSE06's gap of 5.1 eV, has (+1/−1) at 3.32 eV. That puts (+1/−1) 1.81 eV below HSE06's conduction-band bottom.", "At a charge of +1, it has 1 O at 0.97 Å. At a charge of −1, it has 1 Ti at 2.01 Å, 2 O at 2.42 to 2.46 Å and 5 La at 2.62 to 2.80 Å.", "At a charge of 0, DD-RSH-CAM leaves a force of 1.4 eV/Å, net of any in the perfect cell, on an atom of a localised state that misses being stable by 0.38 eV, so that state might gain up to some tenths of an eV by relaxing."]}, "run_times": {"this_property": ["Our DFT code, r²SCAN DFPT permittivity and Born charges with their ground state (32 atoms, 20 k-points, further k-points of its own for the field's response): 28 s on 16 vCPUs (AMD EPYC).", "Our DFT code, RPA@r²SCAN dielectric matrix at one q-point with its ground state (32 atoms, 2 k-points, 2,068 empty bands, 150 eV screening cutoff): 1.9 min on 16 vCPUs (AMD EPYC).", "Our DFT code, DD-RSH-CAM single point (32 atoms, 12 k-points): 3.2 min on 16 vCPUs (AMD EPYC).", "Our DFT code, DD-RSH-CAM's screened stand-in single point with band energies (32 atoms, 12 k-points, bands at 2 k-points): 4.1 min on 16 vCPUs (AMD EPYC).", "Our DFT code, r²SCAN single point (32 atoms, 20 k-points): 21 s on 4 vCPUs (AMD EPYC).", "Our DFT code, HSE06 single point with band energies (32 atoms, 12 k-points, bands at 2 k-points): 4.9 min on 16 vCPUs (AMD EPYC).", "Our DFT code, r²SCAN single point with band energies (32 atoms, 48 k-points, bands at 4 k-points): 12 s on 16 vCPUs (AMD EPYC).", "Our DFT code, r²SCAN DFPT Γ-point phonons, permittivity and Born charges with their ground state (32 atoms, 20 k-points, further k-points of its own for the field's response): 1.9 min on 16 vCPUs (AMD EPYC).", "pydefect, finite-size charge corrections, 17 runs: 2 to 6 s each on 4 vCPUs, summing to 70 s.", "Its runs, timed or not, include those on the perfect crystal, and the semilocal search for the defect's structures."]}}